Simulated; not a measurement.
{"property": "binding energies and charge levels of a defect pair", "host": "silicon", "formula": "Si", "space_group": "Fd-3m", "defect": "an interstitial C next to an interstitial O", "symbol": "C_i–O_i", "method": "The defects' values and the gaps are calculated by DFT, and not measured. The main ones are the hybrid HSE06's, with r²SCAN's beside them where those were obtained. The program is the DFT code, a plane-wave PAW code, at 420 eV, with one mean-value k-point in each supercell. In every functional the cell is held at r²SCAN's lattice, and the host's sites and the distances between them are r²SCAN's. At each charge r²SCAN relaxed many starts in the small cell (sites, bonds made or broken, spins and random moves), and the best of those in the main cell. HSE06 then relaxed the best few at the charges that might be stable, with further starts where a carrier might settle on one atom. In the main cell the lowest states' energies add r²SCAN's change from that k-point to a 2×2×2 mesh. Charged cells have Kumagai and Oba's correction (Phys. Rev. B 89, 195205), by our own code, with the static permittivity. Band edges are the perfect crystal's in the same functional, a hybrid's from a coarse mesh plus r²SCAN's change to a fine one, and they aren't shifted to the measured gap. As a check of the size, r²SCAN's lowest structures were relaxed again in the large cell. There is no spin–orbit coupling, dispersion term or vibrational energy. Each run's spin is collinear and fixed. Open shells with no net spin were tried only on dangling bonds in a covalent crystal, or where some moments had turned over by themselves. Holes on separate anions were mostly tried only with parallel spins, so their net spin is undecided.", "known_error": "Against 60 measured levels of pairs, most of them in Si and none a deep one in an oxide, this method's HSE06 missed by 0.09 eV on average and by at most 0.42, so close levels or spins may be in the wrong order, and 14 of the 60 came out metastable or at or beyond a band's edge. Against 18 measured binding energies HSE06 missed by 0.21 eV on average and by at most 0.74, nearly always binding too strongly. Other functionals' values weren't checked against measurements. Levels in wide-gap oxides and nitrides are probably less sure, since they move with the share of exact exchange. The large cell moved about 95% of r²SCAN's levels and bindings by 0.09 eV or less, though it tends to move a layered host's further. Searching 61 defects again, with three times the random moves, found a lower state in HSE06 for 5 of them, by 0.2 to 0.5 eV, and at 7 of 183 stable charges.", "definitions": "The two parts are nearest neighbours of their kinds of site, and an interstitial lies beside its partner or on an atom beside it. A binding energy is the separate parts' energy less the pair's, so it's positive where they attract. At a fixed charge the parts share it in the cheapest way that their counted states allow, which may leave a hole (h⁺) or an electron (e⁻) to the crystal. At a given Fermi level each has its own stable charge, and electrons come and go at that level. A neutral defect is the lowest of its neutral state and its charged ones with their carriers given to the crystal, at the band's edge or self-trapped. Each charge has the lowest sites, shape and spin that were found for it, so a level may join states on unlike sites. Levels are thermodynamic. Stable charges, structures and unlabelled values are HSE06's. A level at or just beyond an edge is of a localised state, and may lie inside the real gap, above all where HSE06's is too narrow. Another functional's values are for the same charges, from its own valence band, and may lie outside its own gap. They're left out where no such state was obtained in it, or its lowest isn't counted. A state isn't counted if a carrier has over 30% of its weight spread on the far half of the atoms, so shallow, hydrogen-like levels are missing, and such a donor or acceptor shows as charged across the gap. Nor is one in which the host breaks down at an extreme charge, by joining its anions with more holes than the parts bring or by further atoms leaving their sites, though most that have a milder charge's shape do count, as do most pairs with v_O at +2. Such states weren't searched in full. A state's energy is its cell's less the perfect cell's, with its electrons exchanged at the valence band's top and no reservoir for its atoms. Its nearest atoms are in Å from its middle. An atom's moment is the spin in its share of the cell, which can be a neighbour's dangling bond's. A small v is a vacancy.", "notes_with_values_in_HSE06_unless_they_name_another_method": [], "band_gap_eV": {"HSE06": 1.14, "r2SCAN": 0.77}, "binding_energies": {"at_fixed_charge": [{"reaction": "C_i(+1) + O_i(0) → C_i–O_i(+1)", "binding_eV": {"HSE06": 1.61, "r2SCAN": 1.56, "r2SCAN_in_the_large_cell": 1.55}}, {"reaction": "C_i(0) + O_i(0) → C_i–O_i(0)", "binding_eV": {"HSE06": 1.55, "r2SCAN": 1.51, "r2SCAN_in_the_large_cell": 1.49}}], "by_fermi_level_in_HSE06": [{"fermi_level": "the valence band's top", "reaction": "C_i(+1) + O_i(0) → C_i–O_i(+1)", "binding_eV": {"HSE06": 1.61}}, {"fermi_level": "mid-gap", "reaction": "C_i(0) + O_i(0) → C_i–O_i(0)", "binding_eV": {"HSE06": 1.55}}, {"fermi_level": "the conduction band's bottom", "reaction": "C_i(-1) + O_i(0) → C_i–O_i(0) + e⁻", "binding_eV": {"HSE06": 1.42}}], "between_neutral_defects_in_HSE06": {"binding_eV": {"HSE06": 1.55}, "with_their_carriers_in_the_crystal": []}}, "stable_charges_in_HSE06": [1, 0], "charge_transition_levels": [{"transition": "(+1/0)", "above_valence_band_eV": {"HSE06": 0.39, "r2SCAN": 0.18, "r2SCAN_in_the_large_cell": 0.17}, "below_conduction_band_in_HSE06_eV": 0.76}], "parts_alone": {"C_i": {"stable_charges_in_HSE06": [1, 0, -1], "charge_transition_levels": [{"transition": "(+1/0)", "above_valence_band_eV": {"HSE06": 0.33, "r2SCAN": 0.13, "r2SCAN_in_the_large_cell": 0.12}, "below_conduction_band_in_HSE06_eV": 0.82}, {"transition": "(0/-1)", "above_valence_band_eV": {"HSE06": 1.01, "r2SCAN": 0.7, "r2SCAN_in_the_large_cell": 0.69}, "below_conduction_band_in_HSE06_eV": 0.13}]}, "O_i": {"stable_charges_in_HSE06": [0], "charge_transition_levels": []}}, "states": [{"method": "HSE06, with r²SCAN's change to the finer mesh in its energy", "charge": 2, "stable_for_fermi_levels_eV": null, "net_spin_μB": 0, "structure": "One O lies between the sites, with 3 Si at 1.77 to 1.84 Å. One C lies between the sites, with 3 Si at 1.80 to 1.81 Å. Those two atoms are 2.53 Å apart. Of the host's other atoms, these have drawn apart: Si–Si from 2.36 to 3.24 Å and Si–Si from 2.36 to 3.22 Å.", "energy_eV": {"HSE06": -815.847}, "of_which_Kumagai_Oba_correction_eV": 0.45}, {"method": "HSE06, with r²SCAN's change to the finer mesh in its energy", "charge": 1, "stable_for_fermi_levels_eV": [0.0, 0.39], "net_spin_μB": 1, "structure": "One C lies between the sites, with 3 Si at 1.79 to 1.82 Å. One O lies between the sites, with 3 Si at 1.76 to 1.84 Å. Those two atoms are 2.53 Å apart. Of the host's other atoms, these have drawn apart: Si–Si from 2.36 to 3.23 Å and Si–Si from 2.36 to 3.20 Å. Its largest moments, in μB, are 0.53 on C.", "energy_eV": {"HSE06": -816.314}, "of_which_Kumagai_Oba_correction_eV": 0.144, "nearest_atoms": ["C 0.84 0.84 0.45", "O -0.84 -0.84 -0.45", "Si -2.03 -2.03 -0.96", "Si -0.34 -0.34 1.18", "Si 0.35 0.35 -1.21", "Si 2.07 2.07 0.93", "Si 0.68 3.48 2.16", "Si -3.49 -0.66 -2.16", "Si 3.49 0.67 2.16", "Si -0.66 -3.49 -2.15"]}, {"method": "HSE06, with r²SCAN's change to the finer mesh in its energy", "charge": 0, "stable_for_fermi_levels_eV": [0.39, 1.14], "net_spin_μB": 0, "structure": "One C lies between the sites, with 3 Si at 1.75 to 1.78 Å. One O lies between the sites, with 3 Si at 1.74 to 1.86 Å. Those two atoms are 2.53 Å apart. Of the host's other atoms, these have drawn apart: Si–Si from 2.36 to 3.16 Å and Si–Si from 2.36 to 3.20 Å.", "energy_eV": {"HSE06": -815.927}, "of_which_Kumagai_Oba_correction_eV": 0, "nearest_atoms": ["C 0.83 0.83 0.46", "O -0.83 -0.83 -0.46", "Si -2.01 -2.01 -0.96", "Si 0.38 0.38 -1.18", "Si -0.32 -0.32 1.16", "Si 2.04 2.05 0.93", "Si 3.49 0.70 2.15", "Si 0.70 3.49 2.15", "Si -0.66 -3.48 -2.17", "Si -3.48 -0.66 -2.16"]}, {"method": "HSE06, with r²SCAN's change to the finer mesh in its energy", "charge": -1, "stable_for_fermi_levels_eV": null, "net_spin_μB": 1, "structure": "One O lies between the sites, with 2 Si at 1.63 to 1.64 Å. One C lies between the sites, with 3 Si at 1.76 to 1.78 Å. Those two atoms are 2.73 Å apart. Of the host's other atoms, these have drawn apart: Si–Si from 2.36 to 3.13 Å. Its largest moments, in μB, are 0.41 on Si.", "energy_eV": {"HSE06": -814.417}, "of_which_Kumagai_Oba_correction_eV": 0.06}, {"method": "HSE06, with r²SCAN's change to the finer mesh in its energy", "charge": -2, "stable_for_fermi_levels_eV": null, "net_spin_μB": 0, "structure": "One O lies between the sites, with 2 Si at 1.63 to 1.64 Å. One C lies between the sites, with 3 Si at 1.76 to 1.79 Å. Those two atoms are 2.77 Å apart. Of the host's other atoms, these have drawn apart: Si–Si from 2.36 to 3.13 Å and Si–Si from 2.36 to 3.07 Å.", "energy_eV": {"HSE06": -812.984}, "of_which_Kumagai_Oba_correction_eV": 0.3}], "search": {"charges_tried": [-2, -1, 0, 1, 2, 3, 4], "r2SCAN_relaxations_in_the_small_cell": 443, "r2SCAN_relaxations_in_the_main_cell": 24, "HSE06_relaxations": 9}, "host_crystal": {"lattice": "relaxed in r²SCAN", "primitive_cell_Å": ["0.0000 2.7221 -2.7221", "-2.7221 -2.7221 0.0000", "0.0000 2.7221 2.7221"], "atoms_Å": ["Si -2.0415 0.6805 -2.0416", "Si -0.6805 2.0416 2.0416"], "static_permittivity_in_r2SCAN_xx_yy_zz": [11.7, 11.7, 11.7], "supercells": {"small": {"atoms": 64, "nearest_image_Å": 10.9}, "main": {"atoms": 216, "nearest_image_Å": 16.3, "matrix": [[-3, -6, -3], [-3, 0, 3], [-3, 0, -3]], "k_point": [0.23, -0.23, -0.25]}, "large": {"atoms": 512, "nearest_image_Å": 21.8}}}, "run_times": ["search of many r²SCAN relaxations, four at a time, in the small cell, 13 runs (65 to 66 atoms): 481 to 1,350 s each on 16 vCPUs (AMD EPYC).", "r²SCAN relaxation, in the main cell, 25 runs: 70 to 349 s each on 8 vCPUs (AMD EPYC).", "HSE06 band edges, in the primitive cell (2 atoms): 7 s on 32 vCPUs (AMD EPYC).", "r²SCAN band edges, in the primitive cell, 2 runs (2 atoms): 6 to 14 s each on 32 vCPUs (AMD EPYC).", "HSE06 relaxation, in the main cell, 10 runs: 7 to 19 s each on one H100.", "r²SCAN single point, in the main cell on 2×2×2 k-points, 11 runs: 87 to 281 s each on 16 vCPUs (AMD EPYC).", "r²SCAN single point, in the main cell, 5 runs: 56 to 141 s each on 8 vCPUs (AMD EPYC).", "r²SCAN relaxation, in the large cell: 113 s on 32 vCPUs (AMD EPYC).", "r²SCAN relaxation, in the large cell, 2 runs: 8 to 14 s each on one H100."]}